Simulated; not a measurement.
{"formula": "SrCuAl2Si", "space_group": "I4mm", "property": "plasma frequency and Fermi velocity", "method": {"name": "r²SCAN", "program": "The DFT code and BoltzTraP2 26.3.1", "known_error": "In our tests on 28 metals, its plasma frequencies missed the measured ones by 13% in the median and were mostly too high, most of all in the magnets Fe and FeSn, at 1.7 and 2.6 times the measured."}, "notes": ["BoltzTraP2 interpolated the bands from 187 irreducible k-points. The sums over the Fermi surface are at 300 K, without spin–orbit coupling. The plasma frequency is Drude's, unscreened. All electrons are taken to have one mean free path λ, which isn't calculated. Correlations that make electrons heavier are left out."], "structure": {"cell": {"a": 4.167, "c": 10.958}, "sites": [["Sr", "2a", 0, 0, 0], ["Cu", "2a", 0, 0, 0.3776], ["Al", "4b", 0, 0.5, 0.2514], ["Si", "2a", 0, 0, 0.6016]], "relaxed_in": "r²SCAN", "starting_structure": "a calculated one, made by putting other elements into a structure from the Materials Project or the Crystallography Open Database and relaxing it with the learned potential PET-OMat"}, "values": {"plasma_frequency_eV": 4.45, "rms_fermi_velocity_1e5_m_per_s": 7.79, "resistivity_times_mean_free_path_1e-16_ohm_m2": 20.6, "lowest_plasma_frequency_eV": 2.43, "highest_plasma_frequency_eV": 5.17, "resistivity_times_mean_free_path_along_best_axis_1e-16_ohm_m2": 15.4, "resistivity_times_mean_free_path_along_worst_axis_1e-16_ohm_m2": 65.7}, "ground_state": {"method": "r²SCAN", "program": "dft", "energy_above_hull_meV_per_atom": 0, "magnetic_order": "none"}, "notes_on_the_results": {"notes": ["The plasma frequency is 5.17 eV in the ab plane and 2.43 along c, with a root mean square of 4.45. On their own k-mesh, these sums have 0.24 states per eV and atom at the Fermi level.", "The resistivity times λ is 15.4 × 10⁻¹⁶ Ω m² in the ab plane and 65.7 along c, with a harmonic mean of 20.6."]}, "run_times": {"this_property": ["r²SCAN single point with band energies, 3 runs (5 atoms, 512 k-points): from 18 s (bands at 89 k-points) to 33 s (bands at 187 k-points) on 4 vCPUs (AMD EPYC), summing to 79 s.", "BoltzTraP2, band interpolation and Boltzmann transport, 2 runs (5 atoms): 6 s (3 bands, 89 irreducible k-points) and 8 s (4 bands, 187 irreducible k-points) on 4 vCPUs (AMD EPYC).", "Together these used 6.2 vCPU-minutes."]}}